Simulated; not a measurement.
{"formula": "Sr3Mg2Al4", "space_group": "C2/m", "property": "relaxed structure and formation energy", "method": {"name": "r²SCAN", "program": "dft", "known_error": "On alloys and other crystals with few anions or none in our tests, it missed measured formation enthalpies by 0.05 eV per atom and volumes by 1.5% on average. Its competing phases and elements may have used any of our builds. Put on one zero, their energies agreed within 0.13 meV per atom in nine of ten, but about one magnetic run in fifty ended in another state."}, "notes": ["A learned potential took the relaxation's first steps, and DFT finished it. No distortion of lower symmetry was looked for, except any that an order of spins or orbitals brings, so the crystal may be unstable against one.", "The hull is built from a list of measured and predicted phases of these elements, in the same method. Most of those were relaxed by a learned potential and then loosely by DFT, which in a few left the potential's cell as it was.", "The states at the Fermi level are averaged over about 0.1 eV.", "A label such as Sr1 counts that element's sites, in the structure's order.", "The formation energy is relative to fcc Sr (ferromagnetic in r²SCAN, unlike the real metal; the moments lower that metal by about 8 meV per Sr atom), hcp Mg and fcc Al.", "Our list of phases has no other structure of this formula, so none was compared."], "structure": {"cell": {"a": 12.012, "b": 4.79, "c": 9.459, "beta": 107.53}, "sites": [["Sr", "2a", 0, 0, 0], ["Sr", "4i", 0.3666, 0, 0.3097], ["Mg", "4i", 0.3287, 0, 0.6609], ["Al", "4i", 0.0807, 0, 0.4243], ["Al", "4i", 0.2679, 0, 0.9387]], "relaxed_in": "r²SCAN", "before_relaxation": {"source": "a calculated one from the Alexandria database", "space_group": "C2/m", "cell": {"a": 11.95, "b": 4.817, "c": 9.456, "beta": 108.32}, "sites": [["Sr", "2a", 0, 0, 0], ["Sr", "4i", 0.3642, 0, 0.3105], ["Mg", "4i", 0.3311, 0, 0.664], ["Al", "4i", 0.0791, 0, 0.4221], ["Al", "4i", 0.2679, 0, 0.9384]]}}, "values": {"formation_energy_eV_per_atom": -0.165, "energy_above_hull_meV_per_atom": 72, "cohesive_energy_eV_per_atom": 2.74, "band_gap_eV": 0.0, "states_at_fermi_level_per_eV_per_atom": 0.47, "unenhanced_sommerfeld_coefficient_mJ_per_K2_per_mol_of_atoms": 1.1, "density_g_per_cm3": 2.68, "volume_Å3_per_atom": 28.83, "magnetic_order": "none", "dimensions_of_bonding": 3, "is_polar": false, "nearest_neighbours_Å": {"Al–Al": 2.74, "Mg–Al": 2.85, "Sr–Al": 3.35}, "neighbours": {"Sr1": "8 Al (2 at 3.44, 4 at 3.59 and 2 at 3.83 Å) and 4 Mg at 4.04 Å", "Sr2": "8 Al (7 at 3.35 to 3.44 and 1 at 3.90 Å), 4 Mg (2 at 3.42, 1 at 3.49 and 1 at 3.59 Å) and 1 Sr at 4.03 Å", "Mg": "4 Al (2 at 2.85, 1 at 2.93 and 1 at 3.14 Å), 6 Sr (4 at 3.42 to 3.59 and 2 at 4.04 Å) and 2 Mg at 3.89 Å", "Al1": "1 Al at 2.74 Å, 3 Mg (2 at 2.85 and 1 at 3.14 Å) and 6 Sr at 3.39 to 3.90 Å", "Al2": "2 Al at 2.75 Å, 1 Mg at 2.93 Å and 6 Sr at 3.35 to 3.59 Å"}, "lowest_mixture_of_other_formulas": [{"formula": "SrAl2", "space_group": "Imma", "share_of_atoms": 0.667, "formation_energy_eV_per_atom": -0.3, "structure_is_from": "the Materials Project"}, {"formula": "SrMg2", "space_group": "P6_3/mmc", "share_of_atoms": 0.333, "formation_energy_eV_per_atom": -0.111, "structure_is_from": "the Materials Project"}], "energy_above_that_mixture_meV_per_atom": 72}, "notes_on_the_results": {"notes": ["No lower state came from starting with parallel or opposed spins."]}, "run_times": {"relaxation_and_ground_state": ["The learned potential PET-MAD, first guess at the structure, which DFT may not use (9 atoms): 14 s on 4 vCPUs (AMD EPYC).", "r²SCAN single point, 9 runs (9 atoms): from 9 s (120 k-points, light settings) to 57 s (120 k-points, spin-polarised, light settings) on 4 vCPUs (Intel Xeon), summing to 4.4 min.", "r²SCAN single point (9 atoms, 432 k-points): 15 s on 16 vCPUs (Intel Xeon).", "r²SCAN relaxation (9 atoms, 180 k-points, 6 steps): 16 s on 16 vCPUs (Intel Xeon).", "r²SCAN single point with band energies (9 atoms, 192 k-points, bands at 252 k-points): 10 s on 16 vCPUs (Intel Xeon).", "Together these used 29 vCPU-minutes."]}}